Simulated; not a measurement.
{"material": "amorphous SiO₂/largely crystalline HfO₂ with an oxide layer of 75% Ta and 25% Lu", "family": "dipole layers between amorphous silica and largely crystalline hafnia", "design": {"dopant": "Lu", "codopant": "Ta", "share": 75}, "added_cations_1e14_per_cm2": {"Lu": 1.81, "Ta": 5.44}, "method": "Learned potentials made this structure. NEP89 quenched the two films, and PET-MAD relaxed them, and then, with every mass set to 25 u, melted the middle of the stack at 5000 K, held it at 3200 K for 4.5 ps, cooled it to 1400 K in 9 ps and then to 100 K, and relaxed it. r²SCAN at 500 eV (PAW, Γ point, dipole correction) then relaxed it for up to 12 steps, towards 0.12 eV/Å. Atoms tagged 0 stayed where the potentials put them, and those tagged 2 moved as one body. The undoped stacks' and crystalline oxides' values were calculated beforehand in the DFT code, with the same PAW files. A threshold shift is the vacuum step of a blank, which is the same stack with a layer of HfO₂, less this stack's.", "check_against_measurements": "This method missed its check: for six elements, differences between mean shifts were 0.32 V off, where 0.25 was allowed and predicting no change gives 0.44. That supports a large change's direction, and not its size. The other quantities are unchecked. No measured shift was compared for Lu.", "limits": "There is no silicon channel, gate metal or fixed charge, and the layer was put at the interface by hand. The potentials have no explicit long-range electrostatics. PET-MAD's energies favour large dipoles more than r²SCAN's do, so it probably exaggerates differences between layers. The slab's free faces can set its gap. The melt's height is fixed by an assumed volume for each oxide, which the added thickness mostly repeats.", "note": "This is one small glass. Its step scatters from glass to glass by 0.6 to 1.2 V, depending on the layer, so only the mean of many is a prediction. A state's shares are as the DFT code divides it among the atoms, and another division would give other shares.", "zero_of_the_shifts": "The blank only adds HfO₂ to HfO₂, which should shift nothing, yet its vacuum step lies 0.26 ± 0.05 V from that of the stack with no layer, for an unknown cause. So the zero of these shifts is unsure by about that much, and those from the blank were mostly more negative than the measured ones.", "threshold_shift_of_all_cells_V": {"mean": 0.035, "standard_error": 0.078, "cells": 127, "mean_from_the_stack_with_no_layer": 0.296}, "r2SCAN": {"vacuum_step_hafnia_less_silica_eV": -1.806, "slab_gap_eV": 4.102, "highest_filled_state_shares": {"O": 0.95, "Si": 0.0, "Hf": 0.04, "Ta": 0.0, "Lu": 0.0}, "lowest_empty_state_shares": {"O": 0.39, "Si": 0.0, "Hf": 0.42, "Ta": 0.18, "Lu": 0.01}, "threshold_shift_V": 0.441, "largest_force_left_eV_per_angstrom": 0.192, "dopants": {"Lu": {"effective_coordination_number": 4.67, "oxygen_bond_angstrom": 2.184, "share_of_its_oxygens_on_Si": 0.2, "share_of_its_oxygens_on_Hf": 0.4}, "Ta": {"effective_coordination_number": 5.11, "oxygen_bond_angstrom": 1.942, "share_of_its_oxygens_on_Si": 0.31, "share_of_its_oxygens_on_Hf": 0.46}}, "Si_O_Si_bridges": 41, "oxygens_on_one_Si": 14, "O_O_bonds": 0}, "structure_from_the_learned_potentials": {"cell_angstrom": [10.5, 10.5, 30.0], "elements": "O O O O O Si Si O Si Si Si Si O O O O O O Si O O O Si O Si Si O Si Si O O O O O O Si O O O O Si O O O O Si Si Si O O O Si Si Si O O O O O O O Si O O O Si O O Si Si O O Hf O O O Hf Hf O O O O Hf O O Hf O O Hf O Hf O O O Hf O O O O O Hf Hf O O O O O O O Hf O O O O O O O Hf Hf Hf Hf O O O O O Hf O O Hf Hf O O Hf Hf O O Hf Hf O Hf Hf O O O O Ta Ta O O O O Ta O Ta O O O Lu O O Ta Lu O O Ta O O O O", "tags": "00011101110100101100001110110011101000110001010010101100001001111000111112211211212111211122221112222112222221121112112221112222221211211211122111111111111111111111111111", "positions_angstrom": [[0.65, 7.372, 8.852], [7.923, 1.244, 9.081], [8.606, 9.774, 6.068], [9.372, 8.802, 14.32], [5.514, 8.756, 11.712], [8.136, 6.556, 10.144], [7.054, 9.508, 6.511], [6.991, 6.562, 11.26], [8.176, 2.786, 9.425], [2.151, 4.1, 12.453], [3.577, 5.791, 7.443], [4.649, 10.041, 11.163], [9.646, 9.429, 8.376], [1.666, 3.479, 5.516], [8.988, 7.906, 10.337], [0.365, 2.667, 7.614], [1.912, 6.591, 11.097], [4.491, 6.599, 10.667], [6.63, 6.561, 7.246], [2.725, 1.775, 7.138], [2.504, 6.864, 6.844], [7.392, 6.573, 8.691], [9.719, 4.007, 11.247], [1.838, 0.868, 11.865], [6.826, 2.752, 19.701], [6.426, 0.661, 8.818], [5.577, 0.417, 10.165], [9.494, 7.214, 14.107], [10.016, 9.482, 6.808], [9.395, 3.806, 5.744], [9.621, 2.848, 10.124], [9.164, 5.34, 10.476], [6.305, 3.967, 13.158], [0.58, 0.2, 6.625], [0.727, 3.958, 11.728], [1.262, 1.297, 7.628], [8.175, 3.65, 8.056], [7.003, 2.709, 5.817], [7.069, 3.186, 10.597], [3.238, 4.369, 11.275], [0.353, 3.848, 6.468], [1.536, 0.612, 9.056], [5.041, 6.431, 7.535], [3.255, 9.69, 10.436], [3.737, 4.37, 6.697], [5.567, 7.122, 11.746], [5.783, 1.675, 6.126], [3.136, 2.977, 6.132], [8.018, 6.566, 13.858], [4.432, 2.27, 5.399], [8.757, 3.625, 12.497], [7.929, 3.869, 6.47], [3.143, 5.757, 10.436], [1.8, 10.458, 10.534], [6.676, 9.743, 8.084], [6.801, 7.912, 6.341], [5.627, 1.62, 7.761], [6.175, 0.134, 5.685], [5.178, 2.825, 19.793], [0.434, 5.36, 7.084], [0.163, 8.031, 6.391], [10.254, 8.523, 9.574], [0.623, 9.341, 10.654], [3.59, 9.528, 20.369], [4.347, 0.334, 12.555], [0.928, 6.899, 7.297], [2.892, 5.455, 8.875], [7.207, 5.324, 6.359], [7.263, 2.979, 12.243], [1.624, 6.761, 12.68], [1.968, 5.363, 13.447], [2.741, 7.728, 13.321], [0.998, 6.352, 16.651], [1.487, 0.232, 22.588], [10.231, 8.337, 24.598], [3.196, 3.683, 16.985], [4.045, 5.371, 17.188], [3.234, 1.648, 23.071], [5.411, 6.543, 13.255], [0.024, 1.674, 21.052], [6.735, 0.278, 24.543], [2.678, 2.934, 13.385], [10.232, 6.897, 23.074], [1.287, 1.399, 15.168], [4.185, 1.107, 14.904], [8.379, 6.007, 20.303], [4.982, 8.011, 22.784], [9.942, 9.972, 17.151], [1.463, 2.848, 20.407], [3.091, 1.487, 21.015], [4.983, 9.484, 24.173], [8.494, 5.483, 22.588], [3.233, 0.279, 24.544], [8.48, 8.009, 22.786], [10.052, 8.656, 18.741], [2.953, 4.31, 20.551], [8.334, 7.976, 19.71], [6.729, 8.337, 24.601], [4.983, 2.762, 22.781], [6.735, 5.527, 24.543], [4.983, 4.234, 24.172], [1.538, 6.046, 20.065], [8.925, 0.73, 15.264], [10.236, 5.528, 24.548], [3.233, 5.529, 24.546], [3.234, 8.339, 24.599], [8.494, 0.231, 22.588], [1.486, 5.481, 22.589], [10.235, 0.277, 24.546], [0.13, 10.052, 15.21], [10.229, 6.649, 20.962], [8.484, 2.76, 22.786], [8.358, 5.226, 18.446], [10.108, 9.714, 20.525], [1.132, 8.31, 15.935], [1.483, 8.009, 22.788], [5.154, 8.324, 18.057], [4.85, 0.629, 20.377], [3.232, 6.899, 23.073], [6.731, 6.898, 23.074], [1.484, 9.484, 24.174], [2.383, 6.033, 18.255], [4.9, 0.595, 18.411], [5.56, 5.502, 15.832], [4.988, 0.235, 22.588], [10.235, 3.087, 24.595], [8.484, 9.483, 24.173], [6.732, 3.088, 24.597], [1.486, 2.76, 22.784], [1.486, 4.233, 24.173], [4.911, 7.885, 20.02], [3.236, 3.088, 24.598], [6.957, 1.409, 20.741], [4.904, 4.738, 20.61], [6.732, 1.65, 23.072], [7.926, 4.301, 15.624], [6.47, 6.666, 20.945], [8.487, 4.233, 24.173], [1.599, 10.34, 20.401], [7.124, 4.146, 20.486], [8.089, 9.903, 20.638], [10.235, 1.646, 23.072], [4.984, 5.484, 22.587], [1.449, 8.639, 19.339], [7.466, 2.58, 18.206], [3.4, 6.808, 20.92], [6.591, 5.42, 14.302], [4.9, 9.852, 17.025], [1.596, 1.407, 18.94], [3.082, 9.735, 16.693], [7.024, 1.514, 12.799], [10.0, 6.354, 15.355], [8.903, 4.031, 17.141], [9.668, 2.219, 17.295], [2.99, 8.415, 15.101], [1.936, 9.833, 14.131], [0.263, 4.375, 16.805], [4.863, 8.942, 15.104], [1.476, 2.482, 16.975], [10.445, 6.801, 18.252], [3.018, 6.643, 15.887], [8.365, 0.788, 17.044], [5.964, 0.289, 14.075], [6.127, 9.413, 20.588], [6.588, 0.234, 16.299], [2.735, 1.084, 13.706], [0.051, 7.055, 12.865], [5.004, 5.789, 18.96], [8.158, 10.408, 18.749], [0.46, 4.372, 19.734]]}, "structure_after_r2SCAN": {"cell_angstrom": [10.5, 10.5, 30.0], "elements": "O O O O O Si Si O Si Si Si Si O O O O O O Si O O O Si O Si Si O Si Si O O O O O O Si O O O O Si O O O O Si Si Si O O O Si Si Si O O O O O O O Si O O O Si O O Si Si O O Hf O O O Hf Hf O O O O Hf O O Hf O O Hf O Hf O O O Hf O O O O O Hf Hf O O O O O O O Hf O O O O O O O Hf Hf Hf Hf O O O O O Hf O O Hf Hf O O Hf Hf O O Hf Hf O Hf Hf O O O O Ta Ta O O O O Ta O Ta O O O Lu O O Ta Lu O O Ta O O O O", "tags": "00011101110100101100001110110011101000110001010010101100001001111000111112211211212111211122221112222112222221121112112221112222221211211211122111111111111111111111111111", "positions_angstrom": [[0.65, 7.372, 8.852], [7.923, 1.244, 9.081], [8.606, 9.774, 6.068], [9.217, 8.86, 14.294], [5.542, 8.852, 11.694], [8.119, 6.572, 10.146], [7.054, 9.508, 6.511], [6.906, 6.593, 11.195], [8.178, 2.792, 9.416], [2.174, 4.178, 12.435], [3.577, 5.791, 7.443], [4.632, 10.098, 11.131], [9.646, 9.429, 8.376], [1.666, 3.479, 5.516], [8.983, 7.916, 10.35], [0.365, 2.667, 7.614], [1.772, 6.578, 11.115], [4.364, 6.812, 10.582], [6.63, 6.561, 7.246], [2.725, 1.775, 7.138], [2.504, 6.864, 6.844], [7.392, 6.573, 8.691], [9.725, 4.035, 11.253], [1.86, 0.981, 11.798], [6.78, 3.665, 19.537], [6.426, 0.661, 8.818], [5.548, 0.466, 10.14], [9.312, 7.26, 14.198], [10.016, 9.482, 6.808], [9.395, 3.806, 5.744], [9.615, 2.87, 10.136], [9.162, 5.374, 10.497], [6.212, 4.02, 13.039], [0.58, 0.2, 6.625], [0.737, 3.947, 11.75], [1.262, 1.297, 7.628], [8.175, 3.65, 8.056], [7.003, 2.709, 5.817], [7.06, 3.251, 10.541], [3.263, 4.506, 11.283], [0.353, 3.848, 6.468], [1.536, 0.612, 9.056], [5.041, 6.431, 7.535], [3.234, 9.699, 10.452], [3.737, 4.37, 6.697], [5.497, 7.21, 11.656], [5.783, 1.675, 6.126], [3.136, 2.977, 6.132], [7.853, 6.688, 13.784], [4.432, 2.27, 5.399], [8.725, 3.691, 12.487], [7.929, 3.869, 6.47], [3.071, 5.864, 10.42], [1.788, 10.481, 10.526], [6.676, 9.743, 8.084], [6.801, 7.912, 6.341], [5.627, 1.62, 7.761], [6.175, 0.134, 5.685], [5.129, 3.675, 19.47], [0.434, 5.36, 7.084], [0.163, 8.031, 6.391], [10.252, 8.527, 9.578], [0.612, 9.363, 10.668], [3.572, 10.35, 20.132], [4.37, 0.432, 12.502], [0.928, 6.899, 7.297], [2.892, 5.455, 8.875], [7.207, 5.324, 6.359], [7.236, 3.06, 12.181], [1.526, 6.774, 12.713], [1.921, 5.386, 13.478], [2.655, 7.786, 13.231], [0.929, 6.663, 16.651], [1.429, 1.14, 22.321], [10.173, 9.245, 24.331], [2.983, 3.996, 16.994], [3.95, 5.642, 17.129], [3.176, 2.556, 22.805], [5.246, 6.625, 13.134], [-0.061, 2.531, 20.792], [6.678, 1.187, 24.276], [2.835, 3.033, 13.316], [10.174, 7.805, 22.808], [1.318, 1.546, 14.956], [4.264, 1.136, 14.883], [8.337, 6.812, 20.033], [4.925, 8.92, 22.518], [9.975, 10.357, 16.864], [1.365, 3.651, 20.078], [3.024, 2.31, 20.724], [4.926, 10.393, 23.906], [8.437, 6.391, 22.322], [3.176, 1.187, 24.277], [8.422, 8.917, 22.52], [10.078, 9.286, 18.636], [2.873, 5.061, 20.404], [8.268, 8.795, 19.442], [6.672, 9.246, 24.334], [4.925, 3.671, 22.514], [6.677, 6.436, 24.277], [4.926, 5.142, 23.905], [1.462, 6.871, 19.945], [8.985, 0.868, 14.796], [10.178, 6.436, 24.281], [3.176, 6.438, 24.279], [3.176, 9.247, 24.332], [8.437, 1.14, 22.322], [1.428, 6.39, 22.322], [10.178, 1.185, 24.279], [0.129, 10.151, 14.911], [10.141, 7.612, 20.732], [8.426, 3.668, 22.519], [8.298, 6.022, 18.18], [10.087, 10.504, 20.301], [1.019, 8.43, 15.656], [1.425, 8.918, 22.521], [5.188, 9.15, 17.84], [4.788, 1.48, 20.04], [3.174, 7.807, 22.806], [6.673, 7.807, 22.808], [1.426, 10.392, 23.907], [2.312, 6.475, 18.16], [4.635, 1.35, 18.042], [5.347, 5.59, 15.684], [4.93, 1.144, 22.321], [10.178, 3.996, 24.329], [8.426, 10.391, 23.907], [6.674, 3.997, 24.33], [1.428, 3.668, 22.517], [1.428, 5.142, 23.906], [4.912, 8.719, 19.75], [3.178, 3.996, 24.331], [6.89, 2.286, 20.501], [4.793, 5.588, 20.411], [6.675, 2.558, 22.806], [7.74, 4.594, 15.438], [6.426, 7.547, 20.679], [8.429, 5.142, 23.906], [1.577, 11.08, 20.221], [7.009, 5.031, 20.376], [8.067, 10.792, 20.334], [10.177, 2.555, 22.805], [4.927, 6.392, 22.32], [1.46, 9.244, 19.302], [7.542, 3.547, 18.14], [3.398, 7.6, 20.666], [6.428, 5.494, 14.187], [4.696, 10.564, 16.702], [1.416, 1.998, 18.7], [2.943, 9.938, 16.464], [7.034, 1.57, 12.676], [9.65, 6.471, 15.581], [8.76, 4.673, 16.958], [9.405, 2.723, 16.709], [3.001, 8.55, 14.962], [1.949, 9.946, 13.918], [0.244, 4.722, 16.946], [4.825, 9.069, 14.958], [1.294, 2.807, 16.708], [10.485, 7.417, 18.202], [2.938, 6.823, 15.796], [8.436, 1.13, 16.562], [6.096, 0.21, 13.878], [6.102, 10.311, 20.272], [6.603, 0.612, 16.029], [2.773, 1.192, 13.601], [-0.033, 7.004, 13.054], [4.937, 6.514, 18.709], [8.232, 11.246, 18.452], [0.259, 5.226, 19.817]]}, "run_times": ["melt and quench of 2 cells with the learned potential PET-MAD, 64 runs (170 atoms): 3,289 to 6,056 s each on 4 vCPUs (AMD EPYC, Intel Xeon).", "r²SCAN relaxation, 127 runs (170 atoms): 133 to 1,243 s each on 16 vCPUs (AMD EPYC, Intel Xeon).", "HSE06 single point, 4 runs (170 atoms): 658 to 1,104 s each on 16 vCPUs (AMD EPYC, Intel Xeon)."]}